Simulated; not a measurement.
{"formula": "Ti7SiN8", "space_group": "Fm-3m", "property": "shifts of the vibrations at Γ with pressure", "method": {"name": "harmonic modes at Γ, from force constants by perturbation theory in r²SCAN, in cells with 2% less and more volume, with the shape and atoms relaxed", "program": "The DFT code, with our own scripts for the modes and their slopes", "known_error": "In our only test on a metal, Sb, the slope was nearly twice the measured one, while in 14 insulators without moments, half of 62 measured slopes, all under 10 cm⁻¹ per GPa, were met within 0.4."}, "notes": ["A Grüneisen parameter is −d ln ν/d ln V, and a slope is that times the frequency over the bulk modulus, both at zero pressure and 0 K.", "In our tests, two codes' Grüneisen parameters differed by up to 0.15 for lines above 170 cm⁻¹, and mostly by up to 0.4 for those from 90 to 150, and none under 90 was compared.", "The k-points can move a metal's low modes far: in our tests a denser mesh raised one by half in one metal, and made a large imaginary one real in another."], "caution": "Some of these results are doubtful; see the notes after them.", "values": {"highest_mode_slope_cm-1_per_GPa": 3.2, "highest_mode_gruneisen_parameter": 1.41, "least_gruneisen_parameter_of_modes_from_50_cm-1": 0.91, "modes": [{"frequency_cm-1": 179, "symmetry": "T1u", "allowed_in": "infrared", "gruneisen_parameter": 4.14, "slope_cm-1_per_GPa": 2.6, "kinetic_energy_and_motion": "Ti 81%, Si 19%"}, {"frequency_cm-1": 198, "symmetry": "T2u", "allowed_in": "neither Raman nor infrared", "gruneisen_parameter": 2.66, "slope_cm-1_per_GPa": 1.8, "kinetic_energy_and_motion": "Ti 100%"}, {"frequency_cm-1": 218, "symmetry": "Eu", "allowed_in": "neither Raman nor infrared", "gruneisen_parameter": 2.64, "slope_cm-1_per_GPa": 2.0, "kinetic_energy_and_motion": "Ti 100%"}, {"frequency_cm-1": 239, "symmetry": "T1u", "allowed_in": "infrared", "gruneisen_parameter": 2.02, "slope_cm-1_per_GPa": 1.7, "kinetic_energy_and_motion": "Ti 93%"}, {"frequency_cm-1": 274, "symmetry": "A2u", "allowed_in": "neither Raman nor infrared", "gruneisen_parameter": 1.86, "slope_cm-1_per_GPa": 1.8, "kinetic_energy_and_motion": "Ti 100%"}, {"frequency_cm-1": 276, "symmetry": "T1u", "allowed_in": "infrared", "gruneisen_parameter": 1.34, "slope_cm-1_per_GPa": 1.3, "kinetic_energy_and_motion": "Ti 80%"}, {"frequency_cm-1": 279, "symmetry": "T2u", "allowed_in": "neither Raman nor infrared", "gruneisen_parameter": 0.91, "slope_cm-1_per_GPa": 0.9, "kinetic_energy_and_motion": "Ti 92%"}, {"frequency_cm-1": 397, "symmetry": "Eg", "allowed_in": "Raman", "gruneisen_parameter": 2.48, "slope_cm-1_per_GPa": 3.4, "kinetic_energy_and_motion": "N 100%; stretches Si–N"}, {"frequency_cm-1": 421, "symmetry": "T1u", "allowed_in": "infrared", "gruneisen_parameter": 1.72, "slope_cm-1_per_GPa": 2.5, "kinetic_energy_and_motion": "Si 54%, Ti 42%; stretches Si–N"}, {"frequency_cm-1": 458, "symmetry": "T1u", "allowed_in": "infrared", "gruneisen_parameter": 2.07, "slope_cm-1_per_GPa": 3.3, "kinetic_energy_and_motion": "N 84%, Ti 16%"}, {"frequency_cm-1": 553, "symmetry": "T1u", "allowed_in": "infrared", "gruneisen_parameter": 1.93, "slope_cm-1_per_GPa": 3.7, "kinetic_energy_and_motion": "N 85%"}, {"frequency_cm-1": 559, "symmetry": "T2u", "allowed_in": "neither Raman nor infrared", "gruneisen_parameter": 1.98, "slope_cm-1_per_GPa": 3.9, "kinetic_energy_and_motion": "N 92%"}, {"frequency_cm-1": 570, "symmetry": "T2g", "allowed_in": "Raman", "gruneisen_parameter": 1.65, "slope_cm-1_per_GPa": 3.3, "kinetic_energy_and_motion": "N 100%"}, {"frequency_cm-1": 572, "symmetry": "T1g", "allowed_in": "neither Raman nor infrared", "gruneisen_parameter": 1.69, "slope_cm-1_per_GPa": 3.4, "kinetic_energy_and_motion": "N 100%"}, {"frequency_cm-1": 594, "symmetry": "T1u", "allowed_in": "infrared", "gruneisen_parameter": 1.6, "slope_cm-1_per_GPa": 3.3, "kinetic_energy_and_motion": "N 97%"}, {"frequency_cm-1": 617, "symmetry": "A1g", "allowed_in": "Raman", "gruneisen_parameter": 1.62, "slope_cm-1_per_GPa": 3.5, "kinetic_energy_and_motion": "N 100%; stretches Si–N"}, {"frequency_cm-1": 656, "symmetry": "T2g", "allowed_in": "Raman", "gruneisen_parameter": 1.41, "slope_cm-1_per_GPa": 3.2, "kinetic_energy_and_motion": "N 100%"}], "bulk_modulus_GPa": 287}, "structure": {"cell": {"a": 8.403}, "sites": [["Ti", "4a", 0, 0, 0], ["Ti", "24d", 0, 0.25, 0.25], ["Si", "4b", 0.5, 0.5, 0.5], ["N", "8c", 0.25, 0.25, 0.25], ["N", "24e", 0.2688, 0, 0]], "relaxed_in": "r²SCAN", "starting_structure": "an ordered model of a disordered alloy, made by putting other elements into a structure from the Materials Project or the Crystallography Open Database and relaxing it with the learned potential PET-OMat"}, "ground_state": {"method": "r²SCAN", "program": "dft", "energy_above_hull_meV_per_atom": 175, "magnetic_order": "none"}, "notes_on_the_results": {"notes": ["If it's really a metal, free electrons largely hide the infrared lines.", "A separate calculation of its harmonic spectrum, by frozen waves, found no imaginary mode at its own wavevectors."]}, "run_times": {"this_property": ["r²SCAN relaxation in a fixed cell, 3 runs (16 atoms, 9×9×9 k-mesh, 3 steps): 7 to 9 s each on 16 vCPUs (AMD EPYC), summing to 25 s.", "r²SCAN DFPT Γ-point phonons with their ground state, 3 runs (16 atoms, 9×9×9 k-mesh): 16 to 21 min each on 16 vCPUs (AMD EPYC), summing to 54 min.", "Together these used 15 vCPU-hours."]}}